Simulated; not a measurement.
{"subject": "Segregation of Si in place of Ru to the Σ3 (111)[1-10] symmetric tilt boundary of RuAl (CsCl type)", "series": ["Guests in place of Ru at the Σ3 (111)[1-10] symmetric tilt boundary of RuAl (CsCl type), in which the guest changes", "Si in place of Ru at the grain boundaries of RuAl (CsCl type), in which the boundary changes"], "method": "Plane-wave PAW r²SCAN, at a cutoff of 450 eV, with no spin–orbit coupling, zero-point energy or entropy. The periodic cell has 112 sites and one guest for every 0.62 nm² of the boundary, 8.4 Å from its images. Its size is fixed, and its second boundary, whose atoms are held, is 12.5 Å away. The learned potential PET-MAD proposed forms at the boundary from 24 starts. r²SCAN relaxed 2 of those forms, mostly the likeliest to be lowest. The perfect crystal, in a cell of 128 sites, was searched likewise. Throughout, the perfect crystal included, the guest replaces one Ru atom. It may prefer another sort of site, which isn't compared here. A guest beside a vacancy wasn't tried, and a large one may lie lower there. Relaxations ran to 0.015 eV/Å, looser than the program's default, on 6 k-points with a Gaussian smearing of 0.25 eV. Each energy is a single point on 39 k-points, at a smearing of 0.15 eV, with a search for lower electronic states, extrapolated to no smearing. In those the program solves a few k-points and interpolates to the rest, which isn't its default, and the search's trials take a coarser mesh. The other cells' meshes are about as dense. The other methods are such single points on r²SCAN's lowest structures, scaled to their own volume of RuAl: PBEsol (360 eV, lengths × 0.9975) and RPBE (360 eV, lengths × 1.0131). Neighbours are an element's atoms up to 1.25 times as far as its nearest. A segregation energy is a form's energy less that of the guest's lowest form in the perfect crystal, so a negative one means that the boundary binds it. The perfect crystal's lowest form was also relaxed in r²SCAN in a cell of 432 sites. That changes its lowest energy by -0.11 eV in r²SCAN, and the segregation energies count from there. PBEsol and RPBE take r²SCAN's change. Whether the guest would dissolve or precipitate isn't tested.", "known_errors": "In our tests on 6 cases in conducting compounds, twice the area moved the lowest segregation energy by 0.03 eV on average (3% of the mean size, and at most 0.05 eV), and the change in the work of separation by 0.02 eV on average (2% of the mean size, and at most 0.03 eV). Harder searches on other potentials found a form over 0.05 eV lower, in the bulk or at the boundary, in 1 of 20 random cases, and on the faces in 1 of 20. The wider cells were of NiAl, RuAl and TiN, the searches were in those, ZrN and TaN, and neither had a silicide or an antisite. ", "lab_check": "Too few measurements could be compared to pass or fail our segregation energies in conducting compounds. Against the only one, a loosely measured free energy in NiAl, r²SCAN bound the guest too strongly, by 438% of the measured size.", "clean_boundary": {"method": "r²SCAN", "crystal": "CsCl type", "sigma": 3, "disorientation_deg": 60.0, "energy_J_m2": 1.557, "excess_volume_A": 0.43, "work_of_separation_J_m2": 4.41, "roomiest_hole_radius_A": 2.08, "roomiest_hole_radius_in_the_bulk_A": 1.67, "repeat_in_coincidence_cells": 1, "found_by": "A search of 1,140 trials on interatomic potentials, ranked by the learned PET-MAD, varied the grains' slide, the boundary's number of atoms and its repeat, at the crystal's composition. r²SCAN relaxed the lowest candidates, and this is the lowest of those that ended soundly, or the simplest that ties with it."}, "in_the_perfect_crystal": [{"form": "in place of Ru", "r²SCAN": {"site_without_the_guest": {"neighbours": "8 Al at a mean 2.58 Å and 6 Ru at a mean 2.98 Å", "Voronoi_volume_A3": 13.3}, "guest_to_neighbours_A": {"Al": [2.71, 2.71, 2.71, 2.71, 2.71, 2.71, 2.71, 2.71], "Ru": [2.87, 2.88, 2.88, 2.88, 2.88, 2.88]}, "guest_Voronoi_volume_A3": 14.2, "largest_move_of_the_host_A": 0.13, "guest_Bader_charge_e": -0.94}}], "at_the_boundary": [{"form": "in place of Ru, 1.2 Å from the plane", "such_places_per_nm2": 12.98, "r²SCAN": {"site_without_the_guest": {"neighbours": "4 Ru at a mean 2.70 Å and 7 Al at a mean 2.63 Å", "Voronoi_volume_A3": 13.6}, "guest_to_neighbours_A": {"Ru": [2.33, 2.65, 2.65, 2.65], "Al": [2.53, 2.64, 2.64, 2.64, 2.72, 2.72, 2.72]}, "guest_Voronoi_volume_A3": 13.4, "largest_move_of_the_host_A": 0.13, "guest_Bader_charge_e": -0.47, "segregation_energy_eV": -1.27}}, {"form": "in place of Ru, 2.6 Å from the plane", "such_places_per_nm2": 12.98, "r²SCAN": {"site_without_the_guest": {"neighbours": "8 Al at a mean 2.62 Å and 6 Ru at a mean 2.96 Å", "Voronoi_volume_A3": 13.5}, "guest_to_neighbours_A": {"Ru": [2.65, 2.65, 2.66, 2.98, 2.99, 2.99], "Al": [2.66, 2.66, 2.66, 2.79, 2.79, 2.79, 2.79, 2.87]}, "guest_Voronoi_volume_A3": 14.2, "largest_move_of_the_host_A": 0.2, "guest_Bader_charge_e": -0.57, "segregation_energy_eV": 0.29}}], "lowest_form": {"segregation_energy_eV": {"r²SCAN": -1.27, "PBEsol": -1.3, "RPBE": -1.21}, "agreement": "The methods agree on the sign. In r²SCAN, PBEsol and RPBE the boundary binds the guest. They span 0.09 eV, or 7% of the largest."}, "cohesion": {"method": "The cell is parted at a weak cut, though not the weakest, by 13 Å of vacuum, with a dipole correction, and relaxed. The change in the work of separation is the guest's energy on the faces less that in its lowest form at the boundary (Rice and Wang's measure), so a positive one strengthens it and a negative one embrittles it. This is ideal brittle parting, with no plasticity, and it matters only as far as the guest gathers there. r²SCAN relaxed 3 of the potential's forms on the faces.", "lab_check": "Too few measurements could be compared to pass or fail our changes to cohesion in conducting compounds. r²SCAN had the right sign for 0 of 2 guests that mechanical tests find to strengthen NiAl's boundaries, or for 2 of 2 with the guest left where the cut finds it. No other compound was checked.", "doubts": ["Some of these results are doubtful; see the notes after them."], "with_the_guest_in_its_lowest_form_on_or_just_under_either_face": {"form": "in place of Ru, in the outermost plane of a face", "r²SCAN": {"site_without_the_guest": {"neighbours": "4 Al at a mean 2.59 Å and 3 Ru at a mean 2.66 Å"}, "guest_to_neighbours_A": {"Al": [2.45, 2.59, 2.59, 2.59], "Ru": [2.63, 2.63, 2.63]}, "largest_move_of_the_host_A": 0.09, "guest_Bader_charge_e": -0.9, "change_in_work_function_eV": 0.06}}, "with_the_guest_left_where_that_cut_finds_it": "the same form", "notes_on_the_results": {"doubts": ["Relaxed again without the guest, the host of the lowest form on the faces ends in another form, 0.78 eV below the clean parted cell in r²SCAN. The guest's energies there count from that host. If it takes that form only once the guest has gone, they're too high by as much.", "In r²SCAN, PBEsol and RPBE, on the faces, the cell without the guest is magnetic, and the guest can change its moments.", "So its faces are metastable, and the value of a guest that disturbs them is unsure by up to about 0.8 eV."]}}, "structure": {"about": "The lowest form at the boundary, relaxed in r²SCAN, in Å, from the guest outwards. The boundary is normal to z.", "cell": [[8.437, 0.0, 0.0], [4.219, 7.307, 0.0], [0.0, 0.0, 24.968]], "atoms": "Si 0.00 0.00 0.00; Ru 0.00 0.00 2.33; Al 0.00 0.00 -2.53; Al -2.20 1.27 -0.71; Al 2.20 1.27 -0.72; Al 0.00 -2.55 -0.71; Ru 2.00 -1.16 -1.28; Ru -2.01 -1.16 -1.28; Ru 0.00 2.32 -1.28; Al 2.05 -1.18 1.33; Al 0.00 2.37 1.33; Al -2.05 -1.18 1.33; Al 2.06 1.19 3.22; Al -2.06 1.19 3.22; Al 0.00 -2.38 3.22; Ru 2.10 1.21 -3.22; Ru -2.11 1.21 -3.22; Ru 0.00 -2.43 -3.22; Ru -4.22 -0.02 0.16; Ru -2.13 -3.64 0.16; Ru 0.00 2.47 3.94; Ru 2.14 -1.24 3.94; Ru -2.14 -1.24 3.94; Al 0.00 2.43 -4.08; Al 2.10 -1.22 -4.08; Al -2.11 -1.22 -4.08; Al -2.11 -3.65 -2.45; Al -4.22 0.00 -2.45; Ru 4.22 0.02 2.47; Ru 2.13 3.64 2.47; Al -4.22 -2.44 -0.66; Al 0.00 0.00 4.95; Ru 0.00 0.00 -4.99; Al 4.22 2.44 1.19; Ru 4.22 2.43 -1.46; Ru -4.22 -2.44 -3.18; Al -4.22 -2.44 3.25; Ru 4.22 2.44 3.84; Ru 2.11 1.22 5.76; Ru -2.11 1.22 5.76; Ru 0.00 -2.43 5.76; Al 2.11 1.22 -5.85; Al -2.12 1.22 -5.85; Al 0.00 -2.45 -5.85; Al 4.22 2.43 -4.11; Ru -4.22 -0.02 -4.96; Ru -2.12 -3.65 -4.96; Al 4.22 0.00 5.04; Al 2.11 3.65 5.05; Al 0.00 2.43 6.64; Al 2.10 -1.22 6.64; Al -2.11 -1.22 6.64; Ru 0.00 2.43 -6.72; Ru 2.11 -1.22 -6.72; Ru -2.11 -1.22 -6.72; Ru -6.31 -3.64 0.16; Al 0.00 0.00 -7.47; Ru 0.00 0.00 7.49; Ru -4.22 -2.44 5.81; Al -4.22 -2.44 -5.85; Ru 6.31 3.64 2.47; Al -6.33 -3.65 -2.45; Al 4.22 2.43 6.63; Ru 4.22 2.43 -6.72; Al 2.11 3.65 -7.45; Al -2.11 3.65 -7.45; Al -4.22 0.00 -7.45; Ru 2.11 3.65 7.53; Ru 4.22 0.00 7.53; Al 2.10 1.21 8.40; Al -2.11 1.21 8.40; Al 0.00 -2.43 8.40; Ru -6.32 -3.65 -4.96; Al 6.33 3.65 5.05; Ru 2.11 1.22 -8.59; Ru -2.11 1.22 -8.59; Ru 0.00 -2.44 -8.59; Al 0.00 2.43 -9.25; Al 2.11 -1.22 -9.25; Al -2.11 -1.22 -9.25; Ru 0.00 2.43 9.27; Ru 2.11 -1.22 9.27; Ru -2.11 -1.22 9.27; Al -4.22 -2.44 8.41; Ru -4.22 -2.44 -8.60; Al 0.00 0.00 10.00; Ru 0.00 0.00 -10.05; Al 4.22 2.43 -9.25; Ru 4.22 2.43 9.27; Ru 6.32 3.65 7.53; Al 2.11 3.65 10.01; Al -2.11 3.65 10.01; Al 4.22 0.00 10.01; Ru 2.11 3.65 -10.05; Ru -2.11 3.65 -10.05; Ru -4.22 0.00 -10.05; Ru -2.11 1.21 11.14; Ru 2.11 1.21 11.14; Ru 0.00 -2.44 11.14; Al 2.11 1.22 -11.21; Al -2.11 1.22 -11.21; Al 0.00 -2.44 -11.21; Al 0.00 2.43 11.80; Al 2.11 -1.22 11.80; Al -2.11 -1.22 11.80; Ru -4.22 -2.44 11.14; Al -4.22 -2.44 -11.21; Ru 0.00 0.00 -12.37; Al 4.22 2.43 11.80; Ru 2.11 3.65 -12.37; Ru -2.11 3.65 -12.37; Ru -4.22 0.00 -12.37"}, "run_times": ["relaxations with the learned potential PET-MAD, which propose the guest's sites, 3 runs (112 to 128 atoms): 39 to 87 s each on 16 vCPUs (AMD EPYC, Intel Xeon).", "r²SCAN relaxation, 12 runs (112 to 128 atoms): 80 to 1,818 s each on 8 vCPUs (AMD EPYC, Intel Xeon).", "r²SCAN single point, with a search for lower electronic states, in the DFT code (128 atoms): 162 s on 16 vCPUs (AMD EPYC).", "r²SCAN single point, with a search for lower electronic states, in the DFT code, 6 runs (112 to 128 atoms): 28 to 82 s each on one H200.", "PBEsol stresses of the perfect crystal, for its lattice, in the DFT code (2 atoms): 5 s on 16 vCPUs (AMD EPYC).", "PBEsol single point, with a search for lower electronic states, in the DFT code (128 atoms): 18 s on one H100.", "PBEsol single point, with a search for lower electronic states, in the DFT code, 4 runs (112 to 128 atoms): 17 to 37 s each on one H200.", "RPBE stresses of the perfect crystal, for its lattice, in the DFT code (2 atoms): 5 s on 16 vCPUs (AMD EPYC).", "RPBE single point, with a search for lower electronic states, in the DFT code, 4 runs (112 to 128 atoms): 18 to 57 s each on one H200.", "RPBE single point, with a search for lower electronic states, in the DFT code (128 atoms): 21 s on one H100.", "r²SCAN single point, with a search for lower electronic states, in the DFT code, 3 runs (112 atoms): 793 to 873 s each on 8 vCPUs (AMD EPYC).", "PBEsol single point, with a search for lower electronic states, in the DFT code, 2 runs (112 atoms): 312 to 415 s each on 8 vCPUs (AMD EPYC, Intel Xeon).", "RPBE single point, with a search for lower electronic states, in the DFT code, 2 runs (112 atoms): 357 to 438 s each on 8 vCPUs (AMD EPYC, Intel Xeon).", "r²SCAN single point, with a search for lower electronic states, in the DFT code, 3 runs (128 to 432 atoms): 35 to 188 s each on one H100.", "r²SCAN relaxation (432 atoms): 19 s on one H100."]}